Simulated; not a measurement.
{"formula": "Rh3VS4", "space_group": "P-43m", "property": "relaxed structure and formation energy", "method": {"name": "r²SCAN", "program": "dft", "known_error": "On compounds other than oxides and halides in our tests, it missed measured formation enthalpies by 0.06 eV per atom and volumes by 1.6% on average. Its competing phases and elements may have used any of our builds. Put on one zero, their energies agreed within 0.13 meV per atom in nine of ten, but about one magnetic run in fifty ended in another state."}, "notes": ["A learned potential took the relaxation's first steps, and DFT finished it. No distortion of lower symmetry was looked for, except any that an order of spins or orbitals brings, so the crystal may be unstable against one.", "The hull is built from a list of measured and predicted phases of these elements, in the same method. Most of those were relaxed by a learned potential and then loosely by DFT, which in a few left the potential's cell as it was.", "In our tests the cohesive energies of 22 transition metals missed by 0.4 eV per atom on average, and a compound carries its elements' errors in proportion.", "The formation energy is relative to fcc Rh, bcc V and orthorhombic S₈.", "Our list of phases has no other structure of this formula, so none was compared."], "caution": "Some of these results are doubtful; see the notes after them.", "structure": {"cell": {"a": 5.461}, "sites": [["Rh", "3c", 0, 0.5, 0.5], ["V", "1b", 0.5, 0.5, 0.5], ["S", "4e", 0.2661, 0.2661, 0.2661]], "relaxed_in": "r²SCAN", "before_relaxation": {"source": "a calculated one from the Alexandria database", "space_group": "P-43m", "cell": {"a": 5.496}, "sites": [["Rh", "3c", 0, 0.5, 0.5], ["V", "1b", 0.5, 0.5, 0.5], ["S", "4e", 0.2654, 0.2654, 0.2654]]}}, "values": {"formation_energy_eV_per_atom": -0.625, "energy_above_hull_meV_per_atom": 148, "cohesive_energy_eV_per_atom": 4.73, "band_gap_eV": 0.0, "states_at_fermi_level_per_eV_per_atom": 0.33, "unenhanced_sommerfeld_coefficient_mJ_per_K2_per_mol_of_atoms": 0.78, "density_g_per_cm3": 4.97, "volume_Å3_per_atom": 20.36, "magnetic_order": "none", "dimensions_of_bonding": 3, "is_polar": false, "nearest_neighbours_Å": {"V–S": 2.21, "Rh–S": 2.32}, "neighbours": {"Rh": "4 S at 2.32 Å and 2 V at 2.73 Å [RhS₄ tetrahedron, angles 102 to 113°]", "V": "4 S at 2.21 Å and 6 Rh at 2.73 Å [VS₄ tetrahedron]", "S": "1 V at 2.21 Å and 3 Rh at 2.32 Å"}, "shortest_distances_of_other_pairs_Å": {"Rh–Rh": 3.86}, "lowest_mixture_of_other_formulas": [{"formula": "Rh17S15", "space_group": "Pm-3m", "share_of_atoms": 0.696, "formation_energy_eV_per_atom": -0.553, "structure_is_from": "the Materials Project"}, {"formula": "V3S4", "space_group": "C2/m", "share_of_atoms": 0.292, "formation_energy_eV_per_atom": -1.304, "structure_is_from": "the Materials Project"}, {"formula": "Rh3S4", "space_group": "C2/m", "share_of_atoms": 0.013, "formation_energy_eV_per_atom": -0.619, "structure_is_from": "the Materials Project"}], "energy_above_that_mixture_meV_per_atom": 148}, "notes_on_the_results": {"notes": ["The states at the Fermi level are averaged over about 0.1 eV. Its bands overlap so little that this average may be what gives it most of them, so they and the Sommerfeld coefficient are only rough.", "Through its 4 S, Rh shares edges with 2 V, and corners with 8 Rh (Rh–S–Rh 113°). Through its 4 S, V shares edges with 6 Rh.", "No lower state came from starting with parallel spins.", "Any gap is under 0.05 eV, as the valence and conduction bands touch or nearly do. They are at most 0.02 eV apart."]}, "run_times": {"relaxation_and_ground_state": ["The learned potential PET-OMat, first guess at the structure, which DFT may not use (8 atoms): 8 s on 4 vCPUs (Intel Xeon).", "r²SCAN single point, 6 runs (8 atoms): from 8 s (256 k-points) to 12 s (256 k-points, spin-polarised, light settings) on 4 vCPUs (AMD EPYC), summing to 60 s.", "r²SCAN relaxation (8 atoms, 108 k-points, 5 steps): 10 s on 4 vCPUs (AMD EPYC).", "r²SCAN single point with band energies (8 atoms, 7×7×7 k-mesh, bands at 70 k-points): 14 s on 4 vCPUs (AMD EPYC).", "Together these used 6.1 vCPU-minutes."]}}